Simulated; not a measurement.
{"formula": "Rb2Cr3MoF12", "space_group": "C2/m", "property": "orbital make-up of the electronic states", "method": {"name": "r²SCAN+U (U = 1 eV on Cr and 2.7 eV on Mo), with Löwdin's projections of the states", "program": "our DFT code", "known_error": "In our tests on eleven compounds of Cr to Ni, VASP's U, which acts on other orbitals than our DFT code's, gave the d states 1 to 9 points more of the valence edge, in one made the lowest empty state another band's, and moved the d states' centre up by up to 0.4 eV and the anion's p down by up to 0.6 in the five where those were compared, while another choice of orbitals often changes a share by 10 to 60% of itself."}, "notes": ["Our DFT code projects the states on free atoms' orbitals, made orthogonal by Löwdin's method, and our own script averages over energy, so counts and shares are approximate.", "A shell's centre is the mean energy of the middle 80% of its filled states, over all its element's atoms, and its marks are the means around their 10% and 90% points. Its count includes its share of the bonds, so a formally empty shell has one too.", "What a shell has below the lowest energy that is counted, as in the 2s bands of N, O and F, is left out, so its count can be short.", "Energies are from the Fermi level, and states are counted down to −12 eV, or −17 for Rb 4p. A shell may have gaps between its marks, so its centre is a mean and needn't be a level. Weight in a distant band can pull a mark far out, and the centre too.", "The U lowers the filled states of the shell that it acts on and raises the empty ones, so these figures depend on its size.", "Densities of states are of both spins, and are converged to about 5%, except beside narrow peaks and in dips. Those at the Fermi level are averaged over about 0.1 eV, so beside a steep edge they take in its tail.", "The empty d shell of Rb isn't projected on, though those of Ca, Sr and Ba are. So the other atoms' figures take in part of that weight, and can read up to about a fifth higher than they would beside one of those three.", "The rest of the states lies in shells that aren't named, such as most elements' outer s, or in no orbital, as between the atoms. Most metals' empty p shells aren't projected on, so their neighbours' counts and shares take in part of that weight.", "These states are calculated without spin–orbit coupling, which would split Rb 4p.", "The remaining notes are on the crystal's structure and ground state.", "r²SCAN+U can choose the wrong magnetic order, or give one to a crystal that really has none.", "With a U, an order of the d orbitals can distort a crystal far more than it really does."], "caution": "The crystal's structure or ground state is in some doubt; see the notes after the results.", "structure": {"cell": {"a": 12.24, "b": 7.538, "c": 7.624, "beta": 124.22}, "sites": [["Rb", "4i", 0.394, 0, 0.6648], ["Cr", "2a", 0, 0, 0], ["Cr", "4e", 0.25, 0.25, 0], ["Mo", "2c", 0, 0, 0.5], ["F", "4i", 0.1181, 0, 0.39], ["F", "4i", 0.3118, 0, 0.0221], ["F", "8j", 0.1033, 0.2142, 0.6967], ["F", "8j", 0.1319, 0.1914, 0.0852]], "relaxed_in": "r²SCAN+U (U = 1 eV on Cr and 2.7 eV on Mo)", "starting_structure": "a calculated one from the Alexandria database"}, "values": {"filled_shells": {"Rb 4p": {"electrons_per_atom": 6.0, "centre_eV": -12.66, "lower_mark_eV": -12.7, "upper_mark_eV": -12.6}, "Cr 3d": {"electrons_per_atom": 4.1, "centre_eV": -3.7, "lower_mark_eV": -8.3, "upper_mark_eV": -1.4}, "Mo 4d": {"electrons_per_atom": 3.8, "centre_eV": -5.13, "lower_mark_eV": -8.7, "upper_mark_eV": -2.7}, "F 2p": {"electrons_per_atom": 5.7, "centre_eV": -7.22, "lower_mark_eV": -8.6, "upper_mark_eV": -5.9}}, "mean_states_per_eV_per_atom_in_ranges_from_the_fermi_level": {"−1.5 to 0 eV": 0.074, "−0.3 to 0 eV": 0.069, "0 to 0.3 eV": 0.085, "0 to 1.5 eV": 0.11}, "shares_at_the_fermi_level_percent": {"Cr 3d": 76, "F 2p": 16, "Mo 4d": 2, "the rest": 6}}, "ground_state": {"method": "r²SCAN+U", "program": "our DFT code", "energy_above_hull_meV_per_atom": 64, "magnetic_order": "ferrimagnetic"}, "notes_on_the_results": {"notes": ["Within 1.5 eV of the Fermi level the density of states, per eV and atom and averaged over about 0.1 eV, is highest (0.31) at +0.85 eV. It stays above half of that from +0.73 to +1.08 eV. Unaveraged, it is under 0.002, as in a gap or a very light band, from about −1.32 to −0.68 eV.", "The remaining notes are on the crystal's structure and ground state.", "The crystal's relaxation moved far from the starting structure.", "The crystal's relaxation began in space group R-3m with 18 atoms in the primitive cell, and didn't keep that symmetry.", "The lowest calculated mixture of competing phases rests on the fitted energy of Mo, with which that metal's compounds are usually off by 0.1 eV for each of its atoms, and seldom by over 0.3. Alloys and other metal-rich compounds of Mo are left out in r²SCAN+U, and one of them might lower the mixture.", "The electrons with a U may settle in several states, and this is the lowest that a search found in this cell.", "The crystal comes out as a metal with its U, which suits insulators: a U favours moments, and an order of charges or orbitals that would open a gap can be missed."]}, "run_times": {"this_property": ["Our DFT code, r²SCAN+U single point with density of states (18 atoms, 6×6×6 k-mesh, 12×12×12 k-mesh for the density of states, spin-polarised): 5.1 min on 16 vCPUs (Intel Xeon)."]}}